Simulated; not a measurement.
{"material": "amorphous SiO₂/largely crystalline HfO₂ with an oxide layer of 50% Ga and 50% Zr", "family": "dipole layers between amorphous silica and largely crystalline hafnia", "design": {"dopant": "Zr", "codopant": "Ga", "share": 50}, "added_cations_1e14_per_cm2": {"Ga": 3.63, "Zr": 3.63}, "method": "Learned potentials made this structure. NEP89 quenched the two films, and PET-MAD relaxed them, and then, with every mass set to 25 u, melted the middle of the stack at 5000 K, held it at 3200 K for 4.5 ps, cooled it to 1400 K in 9 ps and then to 100 K, and relaxed it. r²SCAN at 500 eV (PAW, Γ point, dipole correction) then relaxed it for up to 12 steps, towards 0.12 eV/Å. Atoms tagged 0 stayed where the potentials put them, and those tagged 2 moved as one body. The undoped stacks' and crystalline oxides' values were calculated beforehand in the DFT code, with the same PAW files. A threshold shift is the vacuum step of a blank, which is the same stack with a layer of HfO₂, less this stack's.", "check_against_measurements": "This method missed its check: for six elements, differences between mean shifts were 0.32 V off, where 0.25 was allowed and predicting no change gives 0.44. That supports a large change's direction, and not its size. The other quantities are unchecked. No measured shift was compared for Ga. No measured shift was compared for Zr.", "limits": "There is no silicon channel, gate metal or fixed charge, and the layer was put at the interface by hand. The potentials have no explicit long-range electrostatics. PET-MAD's energies favour large dipoles more than r²SCAN's do, so it probably exaggerates differences between layers. The slab's free faces can set its gap. The melt's height is fixed by an assumed volume for each oxide, which the added thickness mostly repeats.", "note": "This is one small glass. Its step scatters from glass to glass by 0.6 to 1.2 V, depending on the layer, so only the mean of many is a prediction. A state's shares are as the DFT code divides it among the atoms, and another division would give other shares.", "zero_of_the_shifts": "The blank only adds HfO₂ to HfO₂, which should shift nothing, yet its vacuum step lies 0.26 ± 0.05 V from that of the stack with no layer, for an unknown cause. So the zero of these shifts is unsure by about that much, and those from the blank were mostly more negative than the measured ones.", "threshold_shift_of_all_cells_V": {"mean": 0.006, "standard_error": 0.062, "cells": 125, "mean_from_the_stack_with_no_layer": 0.278}, "r2SCAN": {"vacuum_step_hafnia_less_silica_eV": -1.702, "slab_gap_eV": 4.32, "highest_filled_state_shares": {"Si": 0.02, "O": 0.96, "Hf": 0.0, "Zr": 0.0, "Ga": 0.02}, "lowest_empty_state_shares": {"Si": 0.0, "O": 0.42, "Hf": 0.19, "Zr": 0.31, "Ga": 0.07}, "threshold_shift_V": 0.31, "largest_force_left_eV_per_angstrom": 0.098, "dopants": {"Ga": {"effective_coordination_number": 3.95, "oxygen_bond_angstrom": 1.848, "share_of_its_oxygens_on_Si": 0.31, "share_of_its_oxygens_on_Hf": 0.54}, "Zr": {"effective_coordination_number": 5.35, "oxygen_bond_angstrom": 2.075, "share_of_its_oxygens_on_Si": 0.0, "share_of_its_oxygens_on_Hf": 0.89}}, "Si_O_Si_bridges": 46, "oxygens_on_one_Si": 4, "O_O_bonds": 0}, "structure_from_the_learned_potentials": {"cell_angstrom": [10.5, 10.5, 29.0], "elements": "Si O O O O O O O O O Si Si O Si O O O O O Si O O Si Si Si O O Si O O O O O Si Si Si Si O O O Si O Si O O Si O Si O O O O O O O Si Si O O Si O Si Si O O Si O O O O O Si Hf Hf O Hf Hf O O O Hf O Hf O O O O O O O O O O O Hf Hf O O O O O O O O O O O Hf O O O Hf O Hf Hf O Hf O O Hf O Hf Hf O O Hf O O Hf O O Hf Hf O Hf O O O Hf O Hf O O Hf Zr O O O O Zr O Zr Zr O O Ga O Ga O Ga O O O Ga O O", "tags": "0100100000001111101000011001101000111101010101101010101100100110000111101112121222122222222111221122211212211212121112121222111221112121111212211111111111111111111111", "positions_angstrom": [[1.001, 0.464, 6.314], [0.641, 9.838, 10.523], [0.733, 9.462, 5.687], [10.414, 1.648, 5.972], [2.68, 9.172, 12.071], [9.079, 9.995, 8.651], [3.467, 5.588, 7.526], [7.79, 6.24, 5.326], [2.524, 7.428, 5.7], [0.857, 7.606, 7.638], [3.625, 1.691, 6.777], [9.263, 5.832, 5.908], [0.218, 4.015, 10.705], [4.18, 9.702, 11.827], [6.79, 1.725, 12.549], [7.733, 4.086, 12.281], [9.319, 6.047, 11.625], [1.061, 4.887, 7.875], [0.969, 0.358, 13.144], [0.24, 6.236, 8.268], [2.949, 3.075, 7.264], [9.174, 3.035, 8.005], [0.988, 7.881, 6.036], [7.894, 5.38, 11.311], [3.442, 2.876, 10.778], [4.939, 6.402, 5.377], [7.831, 2.153, 5.947], [0.359, 2.447, 11.062], [0.51, 6.442, 9.839], [4.55, 7.909, 7.458], [4.602, 2.004, 10.017], [6.599, 3.22, 8.005], [0.977, 0.293, 7.919], [2.572, 4.368, 8.138], [8.008, 2.533, 11.84], [0.024, 0.104, 9.228], [0.296, 5.553, 11.172], [7.371, 8.96, 10.499], [10.41, 6.859, 5.316], [6.87, 6.532, 11.745], [3.802, 6.824, 6.492], [7.811, 2.357, 10.234], [9.294, 2.764, 6.382], [7.872, 4.846, 9.755], [5.089, 1.95, 6.11], [6.271, 7.866, 11.057], [2.997, 4.062, 9.71], [7.906, 3.385, 8.982], [1.989, 2.227, 11.265], [3.947, 0.714, 8.011], [4.454, 0.547, 12.692], [9.305, 6.053, 7.532], [10.406, 1.613, 9.777], [6.349, 5.993, 7.487], [1.172, 5.778, 12.504], [5.193, 1.978, 12.97], [7.565, 9.588, 8.981], [6.233, 4.165, 5.551], [0.196, 4.713, 16.016], [6.339, 5.727, 5.881], [6.504, 0.295, 8.756], [4.949, 0.617, 9.248], [1.092, 9.596, 12.104], [2.498, 0.951, 5.866], [7.126, 8.416, 7.962], [6.422, 2.822, 6.418], [9.533, 4.225, 5.656], [2.291, 2.213, 15.354], [5.534, 7.251, 9.749], [4.316, 3.137, 12.153], [4.438, 9.958, 10.238], [5.906, 7.376, 8.193], [1.824, 2.757, 19.623], [8.727, 2.847, 19.488], [10.464, 1.717, 19.775], [8.795, 7.07, 23.256], [5.37, 8.134, 19.537], [1.792, 8.325, 21.671], [3.49, 9.426, 20.033], [1.795, 0.35, 21.866], [3.544, 9.737, 22.155], [5.294, 8.325, 21.673], [8.819, 7.522, 15.807], [0.047, 5.921, 23.679], [3.544, 3.114, 23.626], [8.794, 5.598, 21.869], [0.044, 8.36, 23.628], [5.293, 3.074, 21.67], [7.04, 3.113, 23.625], [7.044, 8.363, 23.631], [3.546, 0.674, 23.68], [1.553, 3.949, 18.034], [4.568, 1.865, 17.586], [8.856, 1.444, 17.86], [3.545, 4.485, 22.155], [0.044, 9.735, 22.157], [3.599, 7.073, 16.106], [7.49, 5.803, 16.169], [0.045, 3.112, 23.624], [7.043, 0.673, 23.684], [1.795, 3.075, 21.67], [7.134, 9.461, 20.007], [10.455, 4.225, 20.005], [3.545, 5.923, 23.682], [3.646, 6.939, 19.507], [8.794, 8.325, 21.673], [5.296, 0.349, 21.866], [0.031, 0.292, 18.28], [3.483, 4.149, 19.984], [5.293, 5.599, 21.866], [0.097, 6.91, 19.836], [7.044, 9.736, 22.159], [0.135, 8.442, 12.636], [1.796, 7.07, 23.253], [5.147, 3.013, 19.481], [5.226, 2.374, 14.523], [7.088, 0.188, 18.264], [8.793, 0.349, 21.87], [6.858, 0.558, 16.362], [5.295, 1.82, 23.253], [7.186, 6.97, 19.737], [8.794, 1.821, 23.255], [5.294, 7.07, 23.255], [7.043, 5.924, 23.68], [8.774, 9.418, 17.919], [3.499, 0.255, 18.411], [7.092, 4.23, 19.969], [0.045, 0.673, 23.68], [1.796, 1.822, 23.253], [8.335, 9.178, 14.975], [0.052, 9.486, 19.94], [1.878, 7.95, 19.612], [7.043, 4.486, 22.155], [6.871, 1.77, 19.478], [0.045, 4.486, 22.154], [5.267, 9.682, 18.199], [9.118, 6.136, 14.32], [5.562, 6.948, 17.861], [8.889, 8.131, 19.555], [1.797, 5.6, 21.863], [2.067, 8.206, 16.233], [3.54, 8.364, 23.625], [8.794, 3.074, 21.671], [3.836, 5.855, 17.638], [7.075, 5.574, 18.247], [9.078, 6.863, 17.818], [1.854, 9.257, 18.014], [1.788, 1.312, 18.102], [0.358, 7.631, 15.346], [0.094, 5.427, 18.359], [5.388, 4.424, 18.023], [8.583, 0.632, 15.542], [8.802, 4.4, 15.487], [9.598, 2.177, 12.143], [5.276, 8.535, 12.143], [1.512, 0.582, 14.874], [0.064, 0.337, 16.12], [4.162, 2.594, 15.924], [8.784, 4.199, 17.87], [1.716, 3.738, 16.18], [1.738, 6.637, 17.859], [8.618, 2.558, 14.911], [2.725, 9.882, 15.504], [0.133, 6.903, 13.521], [3.597, 1.603, 19.896], [3.471, 4.328, 16.217]]}, "structure_after_r2SCAN": {"cell_angstrom": [10.5, 10.5, 29.0], "elements": "Si O O O O O O O O O Si Si O Si O O O O O Si O O Si Si Si O O Si O O O O O Si Si Si Si O O O Si O Si O O Si O Si O O O O O O O Si Si O O Si O Si Si O O Si O O O O O Si Hf Hf O Hf Hf O O O Hf O Hf O O O O O O O O O O O Hf Hf O O O O O O O O O O O Hf O O O Hf O Hf Hf O Hf O O Hf O Hf Hf O O Hf O O Hf O O Hf Hf O Hf O O O Hf O Hf O O Hf Zr O O O O Zr O Zr Zr O O Ga O Ga O Ga O O O Ga O O", "tags": "0100100000001111101000011001101000111101010101101010101100100110000111101112121222122222222111221122211212211212121112121222111221112121111212211111111111111111111111", "positions_angstrom": [[1.001, 0.464, 6.314], [0.706, 9.642, 10.369], [0.733, 9.462, 5.687], [10.414, 1.648, 5.972], [2.72, 9.095, 12.011], [9.079, 9.995, 8.651], [3.467, 5.588, 7.526], [7.79, 6.24, 5.326], [2.524, 7.428, 5.7], [0.857, 7.606, 7.638], [3.625, 1.691, 6.777], [9.263, 5.832, 5.908], [0.176, 3.943, 10.615], [4.199, 9.678, 11.794], [6.754, 1.695, 12.453], [7.754, 4.086, 12.319], [9.321, 6.036, 11.508], [1.061, 4.887, 7.875], [0.917, 0.283, 12.874], [0.24, 6.236, 8.268], [2.949, 3.075, 7.264], [9.174, 3.035, 8.005], [0.988, 7.881, 6.036], [7.875, 5.372, 11.301], [3.44, 2.885, 10.744], [4.939, 6.402, 5.377], [7.831, 2.153, 5.947], [0.367, 2.396, 11.075], [0.567, 6.409, 9.834], [4.55, 7.909, 7.458], [4.599, 1.998, 10.003], [6.599, 3.22, 8.005], [0.977, 0.293, 7.919], [2.572, 4.368, 8.138], [8.021, 2.52, 11.85], [0.038, 0.032, 9.204], [0.302, 5.463, 11.114], [7.391, 8.953, 10.498], [10.41, 6.859, 5.316], [6.873, 6.527, 11.757], [3.802, 6.824, 6.492], [7.846, 2.369, 10.242], [9.294, 2.764, 6.382], [7.821, 4.837, 9.758], [5.089, 1.95, 6.11], [6.291, 7.865, 11.059], [2.995, 4.078, 9.703], [7.906, 3.385, 8.982], [2.002, 2.241, 11.251], [3.947, 0.714, 8.011], [4.418, 0.547, 12.638], [9.305, 6.053, 7.532], [10.399, 1.485, 9.86], [6.349, 5.993, 7.487], [1.067, 5.624, 12.52], [5.172, 1.977, 12.88], [7.565, 9.588, 8.981], [6.233, 4.165, 5.551], [-0.154, 4.577, 15.575], [6.339, 5.727, 5.881], [6.504, 0.295, 8.756], [4.954, 0.613, 9.236], [1.125, 9.462, 11.945], [2.498, 0.951, 5.866], [7.126, 8.416, 7.962], [6.422, 2.822, 6.418], [9.533, 4.225, 5.656], [2.06, 2.108, 14.957], [5.555, 7.245, 9.753], [4.321, 3.167, 12.097], [4.465, 9.937, 10.214], [5.906, 7.376, 8.193], [1.49, 2.507, 19.184], [8.383, 2.617, 19.039], [10.116, 1.488, 19.347], [8.448, 6.828, 22.818], [5.05, 7.923, 19.116], [1.444, 8.082, 21.233], [3.146, 9.194, 19.582], [1.447, 0.107, 21.428], [3.197, 9.494, 21.717], [4.946, 8.082, 21.235], [8.409, 7.461, 15.527], [-0.3, 5.678, 23.241], [3.197, 2.871, 23.188], [8.447, 5.355, 21.432], [-0.303, 8.118, 23.19], [4.945, 2.831, 21.232], [6.693, 2.87, 23.188], [6.696, 8.12, 23.193], [3.198, 0.431, 23.242], [1.14, 3.666, 17.586], [4.222, 1.679, 17.195], [8.513, 1.151, 17.445], [3.197, 4.243, 21.717], [-0.303, 9.492, 21.72], [3.295, 6.958, 15.723], [7.104, 5.638, 15.778], [-0.302, 2.869, 23.186], [6.696, 0.43, 23.246], [1.447, 2.832, 21.232], [6.814, 9.235, 19.561], [10.093, 4.003, 19.571], [3.198, 5.68, 23.244], [3.35, 6.704, 19.102], [8.446, 8.082, 21.235], [4.949, 0.106, 21.428], [-0.294, 0.05, 17.881], [3.12, 3.912, 19.536], [4.946, 5.357, 21.429], [-0.222, 6.673, 19.415], [6.696, 9.493, 21.722], [0.229, 8.315, 12.561], [1.448, 6.827, 22.815], [4.792, 2.773, 19.038], [5.193, 2.417, 14.415], [6.74, -0.05, 17.82], [8.446, 0.106, 21.433], [6.521, 0.314, 15.925], [4.948, 1.578, 22.816], [6.84, 6.732, 19.367], [8.447, 1.578, 22.817], [4.946, 6.828, 22.818], [6.695, 5.681, 23.242], [8.403, 9.087, 17.394], [3.154, 0.012, 17.91], [6.763, 3.993, 19.543], [-0.302, 0.43, 23.242], [1.448, 1.579, 22.815], [8.098, 9.057, 14.513], [-0.356, 9.257, 19.525], [1.567, 7.675, 19.21], [6.695, 4.243, 21.717], [6.523, 1.549, 19.012], [-0.302, 4.243, 21.716], [4.932, 9.462, 17.766], [8.788, 6.106, 14.031], [5.276, 6.762, 17.45], [8.55, 7.869, 19.138], [1.45, 5.357, 21.425], [1.759, 8.061, 15.889], [3.193, 8.121, 23.187], [8.446, 2.832, 21.233], [3.547, 5.693, 17.216], [6.752, 5.348, 17.85], [8.698, 6.57, 17.475], [1.443, 9.002, 17.665], [1.435, 1.062, 17.691], [-0.027, 7.52, 15.199], [-0.243, 5.194, 17.925], [5.048, 4.215, 17.599], [8.273, 0.484, 15.164], [8.43, 4.297, 15.04], [9.608, 2.2, 12.169], [5.306, 8.542, 12.146], [1.299, 0.458, 14.645], [-0.223, 0.159, 15.732], [3.877, 2.534, 15.6], [8.44, 3.946, 17.422], [1.367, 3.609, 15.739], [1.449, 6.381, 17.453], [8.352, 2.401, 14.574], [2.527, 9.858, 15.488], [-0.126, 6.775, 13.365], [3.259, 1.354, 19.442], [3.106, 4.229, 15.821]]}, "run_times": ["melt and quench of 2 cells with the learned potential PET-MAD, 64 runs (166 atoms): 2,154 to 4,766 s each on 4 vCPUs (AMD EPYC, Intel Xeon).", "r²SCAN relaxation, 128 runs (166 atoms): 99 to 749 s each on 16 vCPUs (AMD EPYC, Intel Xeon).", "HSE06 single point, 4 runs (166 atoms): 464 to 892 s each on 16 vCPUs (AMD EPYC, Intel Xeon)."]}